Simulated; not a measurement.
{"property": "hyperfine couplings of a paramagnetic defect, as ESR and ENDOR would see them", "host": "zinc-blende InP", "formula": "InP", "defect": "C on a site of P next to P on a site of In", "symbol": "C_P–P_In", "charge": 0, "spin_S": "1/2", "method": "Every coupling is calculated by DFT, and not measured, in the plane-wave PAW program VASP 6.6.1 (a patched build), with the tensors as in Szász, Hornos, Marsman and Gali (Phys. Rev. B 88, 075202). Each is under its method's name: the screened hybrid HSE06; DD-PBE0, an unscreened hybrid with a share of 1/ε∞ = 0.103 of exact exchange (with ε∞ from r²SCAN in our DFT code); the meta-GGA r²SCAN; or the GGA PBEsol. With less exact exchange a trapped carrier tends to spread further. The cell has 216 sites, on r²SCAN's lattice from our DFT code, with one mean-value k-point, a cutoff of 400 eV and the PAW files C, In and P_GW. The starting structure and the spin came from an earlier search over sites, shapes and spins, in r²SCAN and HSE06 in our DFT code. HSE06 relaxed it at that spin, aiming at forces under 0.05 eV/Å. Each method was then made self-consistent at that one structure and spin, from HSE06's orbitals. To show the one k-point's error, which is probably smaller in the hybrids, PBEsol was also run on a 2×2×2 Monkhorst–Pack mesh. The contact term includes VASP's perturbative term for the core's polarisation at C, which VASP finds with a GGA's potential in every method. It leaves out the frozen core's polarisation at In and P. No quadrupole coupling is given for In, as the field gradient there depends too much on the PAW file or on spin–orbit coupling. The calculation is scalar-relativistic, with no spin–orbit coupling, and so has no g shift and no orbital term. It has no vibrations either. Nuclear spins, moments and abundances are from EasySpin's table, after Stone (IAEA INDC(NDS)-0658 and 0650).", "lab_check": "For nuclei other than transition-metal guests' own, the method passed its check against 73 measured couplings of 45 centres: HSE06's median error in a coupling's size was 7%, with 65 within 30%. DD-PBE0's was 7%, r²SCAN's 10% and PBEsol's 19%. HSE06's median error in 16 measured quadrupole couplings' sizes was 8%, and 58 of 71 centres had the point group of their source's model. Signs weren't checked, and many of the measured values were read from abstracts or from others' tables. Another 8 measured centres have no finished calculation.", "known_error": "In tests in HSE06 on a few centres, the largest coupling of the atom with the most spin changed by up to 7% in a cell twice as large (5 centres, in SiC, AlN, Si₃N₄ and HfO₂), by up to 3% with a higher cutoff and finer grids (9 centres), and by under 1% when relaxed further (10). In the first two of those tests, weaker couplings changed by up to 11% and 6%. All of those were at the Γ point. For five more centres in smaller cells of InGaZnO₄, In₂O₃ and ZnO, three of them at a mean-value point, the higher cutoff and finer grids changed none by over 4%. In narrower gaps the spin reaches further, and the errors are larger: for Se⁺ in Si, in PBEsol, 512 sites on a mesh changed the nearest Si's coupling by about 20%, and a weaker one by over a factor of two. Each PAW file was tested on a few small radicals or free ions, against all-electron X2C in PySCF in the same functional, with the coupling's operator by our own code. Each isotope below has VASP's error in a for the worst test with s-like spin, and for the worst with pure p or d spin, whose a comes from polarisation alone, where there was such a test. Those errors are percentages of the all-electron HSE06 value, and a positive one lies on the side away from zero. With p or d spin, much of r²SCAN's and PBEsol's difference from HSE06 in a is this error in the core's treatment, so b and the atoms' spins compare the functionals more fairly. The field gradients weren't tested in that way. Quadrupole couplings of B, Zn, Ga, Ge and In may be somewhat off. Searching 61 defects again, with three times the random moves, found a lower state at 7 of their 183 stable charges (4%).", "definitions": "Couplings are for H = S·A·I, with the state's whole spin S, and include the sign of the isotope's magnetic moment. The isotropic part a is the contact term. The axial part b is half of the dipolar principal value of largest size, so an axial tensor has a + 2b along its axis and a − b across it. At g = 2, 28.0 MHz splits a line by 1 mT. Vzz is the electric field gradient's principal value of largest size, and η is |Vxx − Vyy|/|Vzz|. In the methods other than HSE06, b and Vzz are from the principal values whose axes lie nearest to HSE06's. An atom's spin is the net spin, in electrons, of all the space that is nearer to it than to any other atom, so a vacancy's is shared among its neighbours. The parts by angular momentum are those within its PAW sphere, which misses much of a diffuse orbital and can take in some of a neighbour's. Places are in Å from the defect's middle. They and the axes are in the Cartesian frame of the primitive cell below. A small v is a vacancy.", "structure_in_HSE06": {"in_words": "One P lies 0.46 Å from a 4-fold site of In, with 1 C at 1.79 Å and 3 P at 2.37 to 2.60 Å. One C lies 0.32 Å from a 4-fold site of P, with 1 P at 1.79 Å and 3 In at 2.32 to 2.35 Å. Those two atoms are 1.79 Å apart.", "atoms_as_element_x_y_z_spin": ["P -0.52 -0.53 -0.50 0.16", "C 0.52 0.53 0.50 0.05", "In 1.95 1.96 -0.63 0.02", "In -0.69 1.91 1.96 0.00", "In 1.90 -0.69 1.96 0.00", "P -2.01 0.55 -1.99 0.09", "P 0.57 -2.02 -2.00 0.09", "P -2.18 -2.17 0.66 0.26"]}, "spin_on_all_atoms_by_element": {"HSE06": {"C": 0.05, "In": 0.19, "P": 0.75}, "DD-PBE0": {"C": 0.05, "In": 0.2, "P": 0.74}, "r²SCAN": {"C": 0.06, "In": 0.18, "P": 0.77}, "PBEsol": {"C": 0.05, "In": 0.23, "P": 0.72}, "PBEsol on the mesh": {"C": 0.05, "In": 0.22, "P": 0.73}}, "isotopes": {"³¹P": {"I": "1/2", "γ/2π_MHz/T": 17.251, "natural_abundance_percent": 100.0, "tests_on_radicals": {"with s-like spin": {"all_electron_a_in_HSE06_MHz": 1159, "VASP's_error_percent": {"HSE06": 2, "r²SCAN": -4, "PBEsol": 3}}, "with pure p spin": {"all_electron_a_in_HSE06_MHz": 131, "VASP's_error_percent": {"HSE06": 14, "r²SCAN": -21, "PBEsol": 31}}, "VASP's_error_in_b_in_HSE06_percent": -1}}, "¹³C": {"I": "1/2", "γ/2π_MHz/T": 10.708, "natural_abundance_percent": 1.07, "tests_on_radicals": {"with s-like spin": {"all_electron_a_in_HSE06_MHz": 288, "VASP's_error_percent": {"HSE06": 1, "r²SCAN": 9, "PBEsol": 5}}, "with pure p spin": {"all_electron_a_in_HSE06_MHz": 83.2, "VASP's_error_percent": {"HSE06": 5, "r²SCAN": 40, "PBEsol": 19}}, "VASP's_error_in_b_in_HSE06_percent": 3}}, "¹¹⁵In": {"I": "9/2", "γ/2π_MHz/T": 9.386, "Q_barn": 0.77, "natural_abundance_percent": 95.71, "tests_on_radicals": {"with s-like spin": {"all_electron_a_in_HSE06_MHz": 3007, "VASP's_error_percent": {"HSE06": -1, "r²SCAN": 1, "PBEsol": 4}}, "with pure p spin": {"all_electron_a_in_HSE06_MHz": -489, "VASP's_error_percent": {"HSE06": 8, "r²SCAN": 53, "PBEsol": 2}}, "VASP's_error_in_b_in_HSE06_percent": 2}}}, "about_the_shells": "No symmetry was imposed on the runs. The approximate point group has those of the crystal's operations that keep the nearby atoms within 0.07 Å (0.2 Å in a flexible network, if its bonds match), and the main spins and their couplings within 15%, in HSE06 or on a mesh if one was run. Spins and tensors are averaged over it, since the supercell and its k-point often have less symmetry than the defect. Where they split like nuclei by more than that, the group found is too low. A shell is the nuclei of one element that lie about as far from the defect's middle and whose principal values match within about 5% of the largest, by symmetry or by chance. Its values are their mean, and its place, neighbours and axis are those of one of them. Only the defect's own atoms, those with the most spin and the most strongly coupled are given, and none that lies nearly as close to the defect's image in the next cell. The values are for one frozen structure, whose spin can be gathered on fewer atoms than ESR finds. A real centre that hops or tunnels between like distortions shows their average, and one on another of the host's sites may differ.", "approximate_point_group": "Cs", "shells": [{"nucleus": "³¹P", "count": 1, "role": "the defect's own", "place_Å": "-0.52 -0.53 -0.50", "from_the_nearest_atom_with_the_most_spin_Å": 2.6, "neighbours": "1 C at 1.79 Å and 2 P at 2.37 to 2.38 Å", "spin_on_each_atom": {"HSE06": 0.164, "DD-PBE0": 0.156, "r²SCAN": 0.167, "PBEsol": 0.145, "PBEsol on the mesh": 0.146}, "spin_in_its_sphere_in_HSE06": {"s": 0.103, "p": 0.054, "d": 0.003}, "isotropic_a_MHz": {"HSE06": 2305, "DD-PBE0": 2146, "r²SCAN": 2256, "PBEsol": 1916, "PBEsol on the mesh": 1989}, "axial_b_MHz": {"HSE06": 42.0, "DD-PBE0": 35.4, "r²SCAN": 37.3, "PBEsol": 28.7, "PBEsol on the mesh": 29.0}, "principal_values_in_HSE06_MHz": [2389, 2270, 2256], "axis_of_b_in_HSE06": "0.70 0.70 -0.17"}, {"nucleus": "¹³C", "count": 1, "role": "the defect's own", "place_Å": "0.52 0.53 0.50", "from_the_nearest_atom_with_the_most_spin_Å": 3.82, "neighbours": "1 P at 1.79 Å and 3 In at 2.32 to 2.35 Å", "spin_on_each_atom": {"HSE06": 0.053, "DD-PBE0": 0.053, "r²SCAN": 0.055, "PBEsol": 0.052, "PBEsol on the mesh": 0.054}, "spin_in_its_sphere_in_HSE06": {"s": 0.009, "p": 0.022}, "isotropic_a_MHz": {"HSE06": 62.1, "DD-PBE0": 66.8, "r²SCAN": 69.8, "PBEsol": 68.9, "PBEsol on the mesh": 64.9}, "core's_part_of_a_in_HSE06_MHz": -2.96, "axial_b_MHz": {"HSE06": 4.86, "DD-PBE0": 4.53, "r²SCAN": 4.72, "PBEsol": 3.82, "PBEsol on the mesh": 4.18}, "principal_values_in_HSE06_MHz": [71.8, 57.6, 56.9], "axis_of_b_in_HSE06": "0.65 0.65 0.39"}, {"nucleus": "³¹P", "count": 1, "role": "the one with the most spin in HSE06", "place_Å": "-2.18 -2.17 0.66", "neighbours": "3 In at 2.56 to 2.58 Å and 1 P at 2.60 Å", "spin_on_each_atom": {"HSE06": 0.259, "DD-PBE0": 0.231, "r²SCAN": 0.248, "PBEsol": 0.195, "PBEsol on the mesh": 0.195}, "spin_in_its_sphere_in_HSE06": {"s": 0.039, "p": 0.11, "d": 0.003}, "isotropic_a_MHz": {"HSE06": 800, "DD-PBE0": 690, "r²SCAN": 752, "PBEsol": 594, "PBEsol on the mesh": 572}, "axial_b_MHz": {"HSE06": 66.1, "DD-PBE0": 59.4, "r²SCAN": 60.7, "PBEsol": 49.4, "PBEsol on the mesh": 49.9}, "principal_values_in_HSE06_MHz": [933, 736, 732], "axis_of_b_in_HSE06": "0.58 0.58 -0.57"}, {"nucleus": "¹¹⁵In", "count": 1, "place_Å": "1.95 1.96 -0.63", "from_the_nearest_atom_with_the_most_spin_Å": 5.98, "neighbours": "1 C at 2.32 Å and 3 P at 2.58 to 2.61 Å", "spin_on_each_atom": {"HSE06": 0.025, "DD-PBE0": 0.025, "r²SCAN": 0.025, "PBEsol": 0.025, "PBEsol on the mesh": 0.021}, "spin_in_its_sphere_in_HSE06": {"s": 0.012, "p": 0.012, "d": 0.002}, "isotropic_a_MHz": {"HSE06": 321, "DD-PBE0": 321, "r²SCAN": 339, "PBEsol": 314, "PBEsol on the mesh": 251}, "axial_b_MHz": {"HSE06": 8.45, "DD-PBE0": 7.94, "r²SCAN": 8.43, "PBEsol": 7.32, "PBEsol on the mesh": 6.57}, "principal_values_in_HSE06_MHz": [338, 314, 310], "axis_of_b_in_HSE06": "-0.36 -0.36 0.86"}, {"nucleus": "¹¹⁵In", "count": 1, "place_Å": "-3.73 -3.73 -0.68", "from_the_nearest_atom_with_the_most_spin_Å": 2.58, "neighbours": "4 P at 2.56 to 2.58 Å", "spin_on_each_atom": {"HSE06": 0.042, "DD-PBE0": 0.039, "r²SCAN": 0.036, "PBEsol": 0.036, "PBEsol on the mesh": 0.033}, "spin_in_its_sphere_in_HSE06": {"s": 0.009, "p": 0.017, "d": 0.007}, "isotropic_a_MHz": {"HSE06": 234, "DD-PBE0": 234, "r²SCAN": 222, "PBEsol": 230, "PBEsol on the mesh": 194}, "axial_b_MHz": {"HSE06": 13.3, "DD-PBE0": 11.9, "r²SCAN": 11.8, "PBEsol": 10.4, "PBEsol on the mesh": 9.67}, "principal_values_in_HSE06_MHz": [260, 223, 217], "axis_of_b_in_HSE06": "0.34 0.34 0.88"}, {"nucleus": "³¹P", "count": 2, "place_Å": "-2.01 0.55 -1.99", "from_the_nearest_atom_with_the_most_spin_Å": 3.8, "neighbours": "1 P at 2.37 Å and 3 In at 2.60 to 2.67 Å", "spin_on_each_atom": {"HSE06": 0.085, "DD-PBE0": 0.083, "r²SCAN": 0.086, "PBEsol": 0.076, "PBEsol on the mesh": 0.082}, "spin_in_its_sphere_in_HSE06": {"s": 0.009, "p": 0.034, "d": 0.002}, "isotropic_a_MHz": {"HSE06": 181, "DD-PBE0": 184, "r²SCAN": 190, "PBEsol": 177, "PBEsol on the mesh": 201}, "axial_b_MHz": {"HSE06": 20.8, "DD-PBE0": 20.2, "r²SCAN": 19.6, "PBEsol": 18.1, "PBEsol on the mesh": 19.0}, "principal_values_in_HSE06_MHz": [223, 160, 160], "axis_of_b_in_HSE06": "0.57 -0.53 0.62"}, {"nucleus": "³¹P", "count": 1, "place_Å": "-5.24 -5.23 0.75", "from_the_nearest_atom_with_the_most_spin_Å": 4.33, "neighbours": "4 In at 2.56 to 2.57 Å", "spin_on_each_atom": {"HSE06": 0.029, "DD-PBE0": 0.029, "r²SCAN": 0.03, "PBEsol": 0.028, "PBEsol on the mesh": 0.029}, "spin_in_its_sphere_in_HSE06": {"s": 0.004, "p": 0.012}, "isotropic_a_MHz": {"HSE06": 88.5, "DD-PBE0": 87.6, "r²SCAN": 92.6, "PBEsol": 90.7, "PBEsol on the mesh": 77.1}, "axial_b_MHz": {"HSE06": 8.04, "DD-PBE0": 7.73, "r²SCAN": 7.87, "PBEsol": 7.01, "PBEsol on the mesh": 8.04}, "principal_values_in_HSE06_MHz": [105, 81.2, 79.6], "axis_of_b_in_HSE06": "0.61 0.61 -0.50"}, {"nucleus": "¹¹⁵In", "count": 1, "place_Å": "-6.72 -6.72 -0.72", "from_the_nearest_atom_with_the_most_spin_Å": 6.57, "neighbours": "4 P at 2.56 to 2.57 Å", "spin_on_each_atom": {"HSE06": 0.009, "DD-PBE0": 0.009, "r²SCAN": 0.009, "PBEsol": 0.01, "PBEsol on the mesh": 0.008}, "spin_in_its_sphere_in_HSE06": {"s": 0.003, "p": 0.005, "d": 0.001}, "isotropic_a_MHz": {"PBEsol": 107, "PBEsol on the mesh": 77.3}, "axial_b_MHz": {"HSE06": 3.11, "DD-PBE0": 2.98, "r²SCAN": 3.13, "PBEsol": 2.84, "PBEsol on the mesh": 2.55}, "principal_values_in_HSE06_MHz": [91.1, 82.3, 81.4], "axis_of_b_in_HSE06": "0.38 0.38 0.84"}], "agreement_between_methods": {"about": "Each is against HSE06. The overlap is 1 − Σ|s − s′|/Σ(|s| + |s′|) over all atoms, and is 1 where their spins are the same. The counts and the mean are over the shells above that have a principal value of 5 MHz or more in HSE06, and the mean is of the changes' sizes, in the principal value whose axis lies nearest to that of HSE06's largest.", "DD-PBE0": {"overlap_of_the_atoms'_spins": 0.96, "shells_with_the_same_sign_of_a": "8 of 8", "same_strongest_shell": true, "mean_change_in_the_largest_principal_value_percent": 5}, "r²SCAN": {"overlap_of_the_atoms'_spins": 0.97, "shells_with_the_same_sign_of_a": "8 of 8", "same_strongest_shell": true, "mean_change_in_the_largest_principal_value_percent": 6}, "PBEsol": {"overlap_of_the_atoms'_spins": 0.89, "shells_with_the_same_sign_of_a": "8 of 8", "same_strongest_shell": true, "mean_change_in_the_largest_principal_value_percent": 11}}, "host_crystal": {"space_group": "F-43m", "primitive_cell_Å": ["2.9534 -2.9534 0.0000", "-2.9534 0.0000 -2.9533", "2.9534 2.9534 0.0000"], "supercell_matrix": [[-3, -6, -3], [-3, 0, 3], [-3, 0, -3]], "nearest_image_Å": 17.7}, "run_times": ["a rough start in PBEsol or PBEsol+U, an HSE06 relaxation, and the couplings in HSE06 and then in the three other methods, and in PBEsol on a mesh, in VASP (216 atoms): 16,819 s on 32 vCPUs (AMD EPYC)."]}